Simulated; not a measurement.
{"material": "amorphous Al₇₄Si₁₈Ba₈ oxynitride with 34% N", "nominal_atomic_percent": {"Al": 31.83, "Ba": 3.44, "N": 19.38, "O": 37.61, "Si": 7.74}, "how_its_cells_were_made": "The learned potential PET-MAD-S 1.6 cooled 6 melts of about 98 atoms (starting temperature 3400 to 4200 K) at 76 to 93 K/ps, with its pressure corrected to DFT's, to 45% of their starting temperature, and then to 300 K in a few ps. VASP, in r²SCAN+rVV10 without spin, then relaxed each glass's atoms and volume at 0 K. Springs kept the hot anions from pairing. So fast a quench leaves more disorder than a real glass has, and the composition may really crystallise or unmix.", "cell": "Number 2 of 6. One cell's values scatter about the glass's.", "atoms_in_the_cell": {"Al": 31, "Ba": 4, "N": 19, "O": 36, "Si": 7}, "structure": {"method": "A learned potential's quench, last relaxed in r²SCAN+rVV10 by our DFT code.", "cubic_cell_side_angstrom": 10.635, "positions_angstrom": {"Al": [[10.13, 4.68, 8.45], [8.32, 2.12, 1.32], [9.85, 0.81, 10.1], [0.17, 7.47, 0.92], [9.85, 10.58, 5.1], [2.96, 0.08, 3.38], [1.77, 9.55, 6.53], [1.95, 8.29, 3.06], [7.44, 0.91, 3.82], [3.63, 7.88, 7.81], [5.1, 8.28, 2.27], [4.63, 3.75, 9.98], [6.04, 5.05, 1.84], [8.75, 5.09, 0.87], [2.78, 5.29, 9.05], [5.26, 10.2, 7.76], [9.04, 2.23, 6.06], [1.66, 2.03, 5.62], [8.35, 4.07, 3.7], [10.36, 10.24, 2.0], [3.54, 6.69, 1.05], [8.82, 5.14, 6.29], [9.89, 6.46, 3.61], [4.3, 8.66, 5.1], [8.2, 10.06, 7.67], [8.27, 8.76, 2.93], [5.12, 1.96, 1.78], [5.19, 5.33, 6.88], [6.09, 2.99, 4.44], [4.7, 2.76, 7.66], [7.97, 3.3, 8.94]], "Ba": [[3.11, 10.42, 10.49], [1.5, 5.96, 5.94], [0.85, 3.41, 2.39], [6.91, 8.21, 10.11]], "N": [[9.05, 3.47, 7.42], [9.43, 9.99, 8.97], [7.86, 2.54, 4.67], [6.74, 0.02, 8.59], [8.89, 10.4, 3.54], [2.96, 8.26, 6.18], [7.05, 5.64, 6.53], [2.87, 0.61, 5.18], [2.1, 3.52, 4.68], [4.78, 6.37, 2.51], [6.1, 2.85, 8.92], [4.29, 5.3, 5.2], [4.19, 4.48, 8.19], [9.64, 4.96, 4.63], [6.59, 4.79, 3.63], [8.18, 1.84, 10.13], [3.72, 8.96, 3.37], [4.78, 2.78, 5.82], [8.82, 3.69, 1.98]], "O": [[1.33, 10.02, 2.82], [1.93, 7.47, 1.42], [6.71, 8.89, 2.16], [0.55, 10.01, 0.14], [1.24, 4.31, 8.89], [0.54, 1.93, 9.71], [5.36, 3.63, 0.96], [0.03, 7.62, 9.84], [5.17, 9.94, 6.0], [8.51, 7.41, 3.92], [1.82, 2.23, 7.37], [5.79, 7.48, 4.9], [3.6, 1.08, 2.11], [10.59, 1.63, 5.25], [1.46, 9.51, 8.3], [10.08, 6.03, 1.67], [7.18, 5.86, 0.79], [9.0, 4.61, 9.8], [8.63, 0.47, 6.33], [0.31, 9.45, 5.69], [3.14, 2.61, 9.69], [4.58, 3.15, 3.35], [9.65, 8.63, 1.7], [4.48, 8.12, 0.62], [9.98, 5.98, 7.35], [5.23, 7.1, 7.37], [9.82, 1.12, 1.32], [0.85, 7.18, 3.79], [5.72, 0.98, 4.4], [2.5, 6.86, 8.57], [6.87, 1.6, 2.26], [4.39, 9.11, 8.73], [4.34, 1.03, 7.44], [3.44, 5.23, 0.06], [7.5, 8.51, 7.0], [5.46, 1.04, 0.18]], "Si": [[0.21, 9.17, 9.33], [4.53, 0.95, 5.66], [1.7, 2.65, 8.9], [6.58, 1.32, 9.66], [3.74, 3.71, 4.71], [5.4, 5.94, 4.09], [6.65, 7.27, 6.44]]}}, "density": {"method": "The volume that VASP's r²SCAN+rVV10 gave after the learned potential's quench.", "known_error": "It was 4% from the measured density (root mean square) in 45 oxide glasses and dense films.", "g_per_cm3": 3.35}, "thermal_conductivity": {"method": "Calculated by the harmonic theory of Allen and Feldman, in r²SCAN+rVV10 without spin, by our plane-wave PAW DFT code. That relaxed the cell's atoms again at its volume, to 0.003 eV/Å, and found its force constants by perturbation theory, at 500 eV and Γ. They were interpolated to 4×4×4 wavevectors, with the long-ranged forces of the Born charges. A mode's diffusivity sums its couplings to the others by the heat flux, and we gave that sum's delta function a Gaussian's standard deviation of 1.5 meV, which is four spacings of the lower half of the modes. The modes have Bose–Einstein statistics, and the structure is frozen at every temperature. Anharmonicity, the long free paths of sound waves, any electrons' heat and a film's interfaces are left out.", "known_error": "It usually reads low, and it failed its check on films. For about 55 bulk oxide glasses at room temperature, it gave a median 0.8 of the measured value, and 0.65 to 1.1 for eight in ten. About a quarter of those were measured as diffusivities, which we multiplied by our own heat capacities. For 19 oxide and nitride films the median was 0.8 too, but that range was 0.5 to 1.6, and it predicted the changes between one laboratory's films no better than assuming none. In–Zn and In–Ga–Zn oxides read 0.45 to 0.75, and no oxide of Hf or Zr could be checked. Other temperatures are nearly unchecked, and the cold values can be much lower still, as Si₃N₄'s was at 100 K.", "at_300_k_w_per_m_k": 1.04, "along_x_y_and_z_at_300_k_w_per_m_k": [1.12, 0.979, 1.02], "by_temperature_w_per_m_k": {"100 K": 0.42, "150 K": 0.649, "200 K": 0.821, "250 K": 0.948, "300 K": 1.04, "400 K": 1.16, "500 K": 1.24, "600 K": 1.28}}, "dielectric_response": {"method": "Perturbation theory in r²SCAN+rVV10 by our DFT code, on a shifted 2×2×2 mesh, with the ions' part from the harmonic modes at Γ. One soft mode can dominate that part in a cell.", "known_error": "These weren't themselves checked against measurements. In 356 oxide cells both constants were a median 2% above those of a method in VASP, whose static constant erred by about 25% against measured oxides. That one was 1.6 to 1.8 times too high for five of nine films with much La or Zr, and only 0.4 to 0.6 of the four highest measured constants, those of Nb₂O₅, SrTa₂O₆, LaLuO₃ and a bismuth borate.", "electronic_dielectric_constant": 3.22, "static_dielectric_constant": 9.28, "mean_born_charges_e": {"Al": 2.61, "Ba": 2.69, "N": -2.26, "O": -1.95, "Si": 3.05}}, "run_times": ["r²SCAN+rVV10 relaxation, perturbation theory with a field and Allen–Feldman sums in our DFT code (97 atoms): 391 s on 16 vCPUs (AMD EPYC)."]}